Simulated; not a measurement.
{"step": "Ti(N(CH3)2)2(NH3)(Cp)* → Ti(N(CH3)2)2(Cp)* + NH3*", "abbreviations": {"Cp": "cyclopentadienyl, C5H5"}, "face": "TiN(100)", "about": "Part of a network of reactions for the thermal atomic layer deposition of TiN on itself. The slab was cut from the crystal at rev-vdW-DF2's lattice (a = 4.230 Å), and is 6.4 Å thick, with its lowest 50% of atoms held and N and Ti outermost. In rev-vdW-DF2 it had the lowest surface energy of 6 endings with the film's own formula, of 6 low-index faces that aren't polar, each in its smallest cell. In rev-vdW-DF2's tests of this slab with Cl, CO and an adatom, a finer k-mesh than the energies' moved an energy of adsorption by up to 0.03 eV (1.4%), a wider cell (where the site was the same) by 0.010 eV (0.5%), and more held layers by 0.12 eV (6.2%), where the percentages are of those energies' mean size. Its low work function can bring the program's warning of density in the vacuum, but 7.5 Å more vacuum moved the energies of NH₃, NH₂ and Br by under 0.001 eV (0.1% of their binding). Vibrations are taken on a rigid slab, so by the reduced mass the stretch of a bond to one of its N, other than H's, can be a quarter or more too low.", "method": "Plane-wave PAW DFT in our DFT code. rev-vdW-DF2 made the structures and vibrations, from starts that learned potentials proposed, and r²SCAN+rVV10, optB88-vdW and RPBE are single points on those structures. optB88-vdW is close kin to rev-vdW-DF2, so their agreement shows little, and RPBE has no dispersion, so it binds large fragments too weakly. A star marks what is adsorbed. Each fragment is alone in its cell on a clean face, where a film that grows is crowded and rough. Energies are electronic, with no zero-point energy unless they say so. The slab is Ti60N60, with its lowest 60 atoms held, in a cell of 1.34 nm² by 27.5 Å, with a dipole correction. Its k-mesh is 2×2 shifted for structures and 2×2 shifted for energies, which are extrapolated from a Gaussian smearing of 0.2 eV. Each energy had a search for lower electronic states. rev-vdW-DF2's also tested for a magnet, and the other methods have spin only where it found one. Wavenumbers are with the slab held still, so by the reduced mass the stretch of a bond to one of its atoms is too low, by up to about half where that atom is much the lighter. Reactants and products are each at their lowest found, and apart, from runs that aren't among those timed here. Atoms count as bonded within 1.22 times the sum of their covalent radii plus 0.1 Å, and hollows of different stacking aren't told apart.", "search": "The learned potential PET-MAD began 18 scans and 40 guesses with the bonds half made, and refined the lowest, which it also tried at 24 other places. Another learned potential climbed from 32 copies of the lowest tops. DFT tried 1 of the lowest paths, and a lower one may exist. Moves between sites and conformers are taken to be faster than the step. One calculator jumped between all these structures, which is the likely cause of any warning on its trajectory's energy.", "known_errors": ["Against 15 barriers of small molecules on Ru, Rh, Ir and NiAl, derived from measurements (three are those of functionals that match molecular beams, one of them RPBE), the mean absolute error was 0.41 eV (46% of the mean size) in rev-vdW-DF2, 0.50 (55%) in r²SCAN+rVV10, 0.35 (39%) in optB88-vdW and 0.16 (18%) in RPBE. On average rev-vdW-DF2 put the 7 from the gas 0.56 eV (77%) too low, the 5 splittings on the surface 0.29 eV (31%) too low and the 3 recombinations 0.28 eV (22%) too high. In rev-vdW-DF2, 29 differences between them of over 0.2 eV (0.87 on average) were 58% off, and 86% had the right sign. So rev-vdW-DF2 missed our pass mark (0.2 eV and 25%, with differences under 50% off and 85% right in sign). RPBE met it. Trends between faces are barely tested. No measured case had a halogen, a precursor or a large ligand, or was on Mo or a silicide.", "In all 26 whole reactions that were checked against tabulated enthalpies (of metal halides, carbonyls and RuO₄), all four methods put the way from the gaseous precursor to the film too far uphill, by a mean 1.6 to 1.9 eV a molecule (47% to 57% of the mean size). Their spread doesn't show this error, and how it's shared among the steps is unknown.", "A random 162 steps were searched again on PET-MAD alone, about three times as hard and from another seed. In rev-vdW-DF2 its top was over 0.1 eV lower (about 14% of a typical barrier) in 24, and that much higher in 11. Only 10 of the lower ones were converged saddles that lead to the products, and those were at most 0.5 eV lower.", "As a test of the program alone, VASP made r²SCAN+rVV10 single points on the same structures for 1099 steps of smaller fragments without spin. Its barriers differed from our DFT code's by a mean 0.004 eV (0.6% of their mean size), and by at most 0.03."], "outcome": "The top is a saddle that was converged on DFT's forces, with a negative curvature along its mode. DFT relaxations from its two sides gave the structures before and after it. Those could stop at 0.05 eV/Å, so either may be a shelf and no true minimum.", "top_above_the_reactants_eV": {"rev-vdW-DF2": 0.07, "r²SCAN+rVV10": 0.05, "optB88-vdW": 0.08, "RPBE": 0.31, "range": "0.26 eV, 204% of their mean size (0.03 eV without RPBE)"}, "reaction_energy_eV": {"rev-vdW-DF2": -1.19, "r²SCAN+rVV10": -1.21, "optB88-vdW": -1.15, "RPBE": -0.94, "range": "0.27 eV, 24% of their mean size (0.06 eV without RPBE)", "signs": "agree"}, "rates": {"about": "By transition-state theory, at kT/h over the highest in free energy of the top and the two sides, with no tunnelling, diffusion or count of equivalent paths. Where two fragments meet, a constant is per site, and is to be multiplied by both coverages. The adsorbate's atoms vibrate harmonically on a rigid slab, with imaginary modes and those under 50 cm⁻¹ raised to that, which understates the entropy of what is loosely bound.", "°C": [200, 300, 400], "forward": {"rev-vdW-DF2_zero_point_change_to_the_top_eV": 0.06, "rev-vdW-DF2_prefactor_over_the_top_at_300_°C_per_s": "3.2e+11", "log10_rate_constant_per_s": {"rev-vdW-DF2": [10.2, 10.4, 10.5], "r²SCAN+rVV10": [10.3, 10.5, 10.6], "optB88-vdW": [10.0, 10.2, 10.4], "RPBE": [7.6, 8.2, 8.7], "range": [2.7, 2.3, 1.9], "range_without_RPBE": [0.3, 0.3, 0.2]}}, "backward": {"rev-vdW-DF2_zero_point_change_to_the_top_eV": -0.01, "rev-vdW-DF2_prefactor_over_the_top_at_300_°C_per_s": "4.8e+11", "log10_rate_constant_per_s": {"rev-vdW-DF2": [-1.7, 0.7, 2.3], "r²SCAN+rVV10": [-1.7, 0.7, 2.3], "optB88-vdW": [-1.4, 0.9, 2.5], "RPBE": [-1.6, 0.7, 2.4], "range": [0.3, 0.2, 0.2], "range_without_RPBE": [0.3, 0.2, 0.2]}}}, "in_rev-vdW-DF2": {"apart": {"Ti(N(CH3)2)2(NH3)(Cp)*": "Ti to 1 N and 4 Ti; N to 1 Ti (×2)", "Ti(N(CH3)2)2(Cp)*": "Ti to 1 N and 4 Ti; N to 1 Ti (×2)", "NH3*": "N to 1 Ti"}, "along_the_path": {"before": {"eV_against_the_top_on_the_structures_mesh": -0.01, "parting_Ti1–N30_Å": 2.46, "bonded": "Ti to 1 N and 2 Ti; N to 1 Ti (×2)"}, "top": {"eV_against_the_top_on_the_structures_mesh": 0.0, "parting_Ti1–N30_Å": 2.77, "bonded": "Ti to 1 N and 4 Ti; N to 1 Ti (×2)"}, "after": {"eV_against_the_top_on_the_structures_mesh": -0.53, "parting_Ti1–N30_Å": 5.0, "bonded": "Ti to 1 N and 4 Ti; N to 1 Ti (×2)"}}, "at_the_top": {"bonds_to_the_slab_Å": {"Ti1–N(s)": [2.15], "Ti1–Ti(s)": [2.96, 2.96, 3.41, 3.41], "N6–Ti(s)": [2.21], "N15–Ti(s)": [2.21]}, "own_bonds_Å": {"Ti1–N6": 2.17, "C2–N6": 1.46, "N6–C7": 1.47, "Ti1–N15": 2.17, "C11–N15": 1.47, "N15–C16": 1.46, "Ti1–C20": 2.39, "Ti1–C22": 2.39, "C20–C22": 1.44, "Ti1–C24": 2.54, "C22–C24": 1.42, "Ti1–C26": 2.67, "C24–C26": 1.41, "Ti1–C28": 2.54, "C20–C28": 1.42, "C26–C28": 1.41}, "bader_charge_e": -0.24, "bader_charges_e": {"Ti1": 1.66, "C2": 0.33, "N6": -1.14, "C7": 0.31, "C11": 0.31, "N15": -1.14, "C16": 0.33, "C20": -0.22, "C22": -0.21, "C24": -0.13, "C26": -0.08, "C28": -0.13, "N30": -1.0}, "work_function_eV": {"clean": 3.18, "with_it": 2.31}, "d_band_centre_of_the_bonded_atoms_when_clean_eV": 0.79, "largest_move_of_a_slab_atom_Å": 0.19, "wavenumbers_cm-1": "93i 49 74 83 103 122 128 131 171 181 194 202 216 220 244 249 252 266 269 301 303 320 329 377 390 395 405 415 421 454 455 502 506 574 596 784 793 802 807 827 881 906 910 915 965 1008 1009 1013 1047 1051 1053 1054 1074 1090 1094 1101 1105 1122 1187 1191 1219 1340 1355 1362 1363 1385 1389 1407 1409 1421 1425 1430 1439 1441 1448 1453 1470 1610 1612 2753 2756 2844 2846 2861 2863 2883 2886 3005 3020 3039 3039 3041 3050 3121 3148 3153 3352 3481 3481", "structure_Å": "Ti1 0.00 0.00 2.30; C2 -3.11 -0.17 2.70; H3 -4.11 0.18 2.34; H4 -3.18 -0.14 3.81; H5 -2.98 -1.20 2.37; N6 -2.05 0.71 2.22; C7 -2.40 2.04 2.71; H8 -3.36 2.36 2.26; H9 -1.64 2.79 2.44; H10 -2.55 2.07 3.80; C11 1.16 2.93 2.71; H12 1.86 3.66 2.26; H13 1.29 3.02 3.81; H14 0.14 3.23 2.44; N15 1.47 1.58 2.22; C16 2.83 1.31 2.70; H17 3.19 0.33 2.38; H18 2.88 1.37 3.81; H19 3.55 2.08 2.33; C20 1.25 -2.01 2.67; H21 2.02 -2.43 2.02; C22 -0.15 -2.36 2.66; H23 -0.63 -3.09 2.01; C24 -0.71 -1.87 3.87; H25 -1.75 -1.99 4.18; C26 0.31 -1.27 4.62; H27 0.20 -0.84 5.62; C28 1.50 -1.31 3.88; H29 2.47 -0.93 4.20; N30 -0.36 1.42 4.65; H31 -0.60 2.41 4.60; H32 -1.09 0.96 5.19; H33 0.51 1.35 5.20; Ti(s) -1.76 0.74 0.03; Ti(s) 1.21 1.47 0.03; Ti(s) -1.01 -2.20 -0.10; Ti(s) 1.93 -1.46 -0.10; N(s) 0.09 -0.35 0.18"}}, "notes": ["Whatever has over nine atoms other than H is in a wider cell than the rest. Each energy is taken against its own cell's clean slab."], "run_times": ["a search for a fragment's poses with the learned potential PET-MAD (153 atoms): 2,072 s on 16 vCPUs (Intel Xeon).", "a search for a step's saddles with the learned potential PET-MAD (153 atoms): 1,933 s on 16 vCPUs (AMD EPYC).", "rev-vdW-DF2 search for a saddle and its ends in our DFT code, with the learned potential PET-MAD choosing the steps (153 atoms): 1,002 s on 16 vCPUs (AMD EPYC).", "rev-vdW-DF2 relaxation of a slab in our DFT code (120 atoms): 53 s on 16 vCPUs (AMD EPYC).", "rev-vdW-DF2 single point on a slab in our DFT code, with a search for lower electronic states, 3 runs (120 to 153 atoms): 42 to 851 s each on 16 vCPUs (AMD EPYC, Intel Xeon).", "r²SCAN+rVV10 single point on a slab in our DFT code, with a search for lower electronic states, 2 runs (120 to 153 atoms): 242 to 413 s each on 16 vCPUs (AMD EPYC, Intel Xeon).", "optB88-vdW single point on a slab in our DFT code, with a search for lower electronic states, 2 runs (120 to 153 atoms): 58 to 165 s each on 16 vCPUs (AMD EPYC, Intel Xeon).", "RPBE single point on a slab in our DFT code, with a search for lower electronic states, 2 runs (120 to 153 atoms): 42 to 43 s each on 16 vCPUs (AMD EPYC).", "searches for saddles and their ends with a learned potential, and not DFT (153 atoms): 29 s on one shared H100.", "rev-vdW-DF2 force constants of an adsorbate by finite differences in our DFT code, 6 runs (153 atoms): 710 to 2,920 s each on 16 vCPUs (AMD EPYC, Intel Xeon)."]}